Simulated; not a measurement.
{"formula": "YRh4In", "space_group": "F-43m", "property": "optical response and colour of a metal", "method": {"name": "r²SCAN", "program": "dft", "known_error": "In our tests on 21 metals, its reflectance near 633 nm missed the measured one by 4 percentage points in the median, but by 19 to 28 in copper, TiN and AuAl₂, and in an earlier test by 38 in VN."}, "notes": ["The spectrum is that of independent particles, without local fields or spin–orbit coupling. The free electrons' damping isn't calculated, but taken as 0.1 eV. The transitions between bands are smeared by 0.1 eV, and their lifetimes, which would smooth peaks and dips, are left out.", "A reflectance is a flat surface's at normal incidence, and the colour is that of its mirror reflection in daylight. They and ε are means over polarisations. The film is free-standing and has that mean ε, and the sunlight is AM1.5G. The sphere is far smaller than the wavelength, and a value for a range is a mean over photon energy.", "The lowest plasmon is taken as the first energy at which ε₁ rises through zero with an ε₂ under 2, or under 5 if that zero is sharp. The strongest peak of energy loss can lie far higher. Over 8 eV ε₁ often grazes zero, so the plasmon can be many eV wide, and another zero could have counted. Its energy hasn't been tested against measurement."], "structure": {"cell": {"a": 7.41}, "sites": [["Y", "4a", 0, 0, 0], ["Rh", "16e", 0.6242, 0.6242, 0.6242], ["In", "4c", 0.25, 0.25, 0.25]], "relaxed_in": "r²SCAN", "starting_structure": "a calculated one from the Alexandria database"}, "values": {"unscreened_plasma_energy_of_free_electrons_eV": 3.71, "lowest_plasmon_eV": 10.09, "interband_onset_eV": null, "reflectance_percent": {"450 nm": 62, "550 nm": 66, "633 nm": 70, "650 nm": 69}, "permittivity_at_633_nm": {"ε1": -15, "ε2": 30}, "interband_ε2": {"0.5 eV": 99, "0.75 eV": 83, "1 eV": 47, "1.25 eV": 34, "1.5 eV": 40, "2 eV": 28, "3 eV": 10, "5 eV": 8.2}, "plasmonic_quality_−ε1/ε2_at_633_nm": 0.49, "colour_CIELAB": {"L*": 86, "a*": -1, "b*": 5, "C*": 5}, "sunlight_absorbed_by_an_opaque_piece_percent": 32, "daylight_through_a_10_nm_film_percent": 17, "absorption_of_a_small_sphere_in_water_um2_per_um3": {"400 to 700 nm": 15, "700 to 1350 nm": 3.5}, "mean_interband_ε2_from_800_to_2500_nm": 57}, "ground_state": {"method": "r²SCAN", "program": "dft", "energy_above_hull_meV_per_atom": 51, "magnetic_order": "none"}, "notes_on_the_results": {"notes": ["The mean ε₁ first rises through zero at 1.37 eV, but with an ε₂ of 36 that is too damped to count as a plasmon. The lowest zero that is sharp, or has little loss, is the plasmon at 10.09 eV.", "Up to 8 eV, the mean ε₂ of the transitions between bands has a local peak of 12 at 4.1 eV. It is already over 1 at 0.3 eV, the lowest energy that is looked at, so no onset is given. A clear window, in which it stays under 1 just above the plasmon, is looked for only where the plasmon lies under 5 eV.", "Between 0.5 and 5 eV, a small sphere of it in water absorbs with its most prominent peak at 3.48 eV, where its cross-section for each volume is 38 μm² per μm³ and ε is −1.3 + 9.2i. By 5 eV that cross-section has risen further, to 65. The sphere's plasmon needs ε₁ near −3.5 and a small ε₂."]}, "run_times": {"this_property": ["r²SCAN single point with independent-particle optics (6 atoms, 9×9×9 k-mesh, 104 bands, k·p interpolation between the k-points): 45 s on 4 vCPUs (AMD EPYC)."]}}